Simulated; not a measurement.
{"formula": "Mg2Cu3Au4", "space_group": "C2/m", "property": "orbital make-up of the electronic states", "method": {"name": "r²SCAN, with Löwdin's projections of the states", "program": "our DFT code", "known_error": "In our tests on 61 crystals, our DFT code and VASP agreed within 0.05 eV on a centre and 1 point on a share nine times in ten, but another choice of orbitals often changes a share by 10 to 60% of itself, and typically moves a centre by 0.1 eV, or by 0.3 for an early metal's d and 0.7 for a metal's p."}, "notes": ["Our DFT code projects the states on free atoms' orbitals, made orthogonal by Löwdin's method, and our own script averages over energy, so counts and shares are approximate.", "A shell's centre is the mean energy of the middle 80% of its filled states, over all its element's atoms, and its marks are the means around their 10% and 90% points. Its count includes its share of the bonds, so a formally empty shell has one too.", "Energies are from the Fermi level, and states are counted down to −12 eV. A shell may have gaps between its marks, so its centre is a mean and needn't be a level. Weight in a distant band can pull a mark far out, and the centre too.", "Densities of states are of both spins, and are converged to about 5%, except beside narrow peaks and in dips. Those at the Fermi level are averaged over about 0.1 eV, so beside a steep edge they take in its tail.", "These states are calculated without spin–orbit coupling, which would split Au 5d."], "caution": "Some of these results are doubtful; see the notes after them.", "structure": {"cell": {"a": 8.622, "b": 4.045, "c": 8.298, "beta": 107.05}, "sites": [["Mg", "4i", 0.3176, 0, 0.7702], ["Cu", "2a", 0, 0, 0], ["Cu", "4i", 0.3466, 0, 0.4497], ["Au", "4i", 0.0237, 0, 0.3384], ["Au", "4i", 0.3408, 0, 0.112]], "relaxed_in": "r²SCAN", "starting_structure": "a calculated one from the Alexandria database"}, "values": {"filled_shells": {"Cu 3d": {"electrons_per_atom": 9.8, "centre_eV": -2.67, "lower_mark_eV": -4.3, "upper_mark_eV": -2.0}, "Au 5d": {"electrons_per_atom": 9.8, "centre_eV": -5.09, "lower_mark_eV": -6.5, "upper_mark_eV": -3.0}}, "states_at_the_fermi_level_per_eV_per_atom": 0.25, "mean_states_per_eV_per_atom_in_ranges_from_the_fermi_level": {"−1.5 to 0 eV": 0.31, "−0.3 to 0 eV": 0.24, "0 to 0.3 eV": 0.25, "0 to 1.5 eV": 0.25}, "shares_at_the_fermi_level_percent": {"Cu 3d": 10, "Au 5d": 10, "the rest": 80}, "states_at_the_fermi_level_per_eV_per_atom_of_its_element": {"Cu 3d": 0.076, "Au 5d": 0.055}}, "ground_state": {"method": "r²SCAN", "program": "our DFT code", "energy_above_hull_meV_per_atom": 39, "magnetic_order": "none"}, "repeats": [{"of": "the analysis of the shells", "report": ["Our own script projected VASP's r²SCAN states of our DFT code's structure on free atoms' orbitals, made orthogonal by Löwdin's method, so counts and shares are approximate.", "Filled states per atom, of the shells that this analysis covers, with their centre, and in brackets their mean energies around the 10% and the 90% mark: Cu 3d, 9.8 electrons at −2.67 eV (−4.25 to −1.98); Au 5d, 9.8 electrons at −5.11 eV (−6.46 to −3.07).", "Energies are from the Fermi level, and states are counted down to −12 eV. A shell may have gaps between its marks, and a little weight in a distant band can pull either one far out."]}, {"of": "the analysis of the Fermi level", "report": ["Our own script projected VASP's r²SCAN states of our DFT code's structure on free atoms' orbitals, made orthogonal by Löwdin's method, so counts and shares are approximate.", "States at the Fermi level, per eV and per atom of each element: Cu 3d 0.072 and Au 5d 0.050. So the states there are 10% Cu 3d, 10% Au 5d and 80% in other orbitals.", "All the states, of both spins, per eV and atom: 0.231 at the Fermi level. Below it they average 0.241 over 0.3 eV and 0.304 over 1.5 eV, and above it 0.250 and 0.251.", "Within 1.5 eV of the Fermi level, and averaged over about 0.1 eV, that density is highest (0.41) at the lower end of that range. It is lowest (0.22) at +1.45 eV."]}], "notes_on_the_results": {"notes": ["Within 1.5 eV of the Fermi level the density of states, per eV and atom and averaged over about 0.1 eV, is highest (0.41) at the lower end of that range. Within 1.5 eV of the Fermi level it is lowest (0.22) at +1.45 eV.", "The rest of the states lies in shells that aren't named, such as most elements' outer s, or in no orbital, as between the atoms. At the Fermi level it is so large that the named shells are a poor description. Most metals' empty p shells aren't projected on, so their neighbours' counts and shares take in part of that weight."]}, "run_times": {"this_property": ["Our DFT code, r²SCAN single point with density of states (9 atoms, 500 k-points, 2,916-point k-mesh for the density of states): 55 s on 16 vCPUs (AMD EPYC)."]}}